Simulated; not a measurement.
{"formula": "C7H12Cl6N6O6", "space_group": "C2", "property": "relaxed structure and formation energy", "method": {"name": "r²SCAN+rVV10", "program": "dft", "known_error": "On molecular and organic crystals with hydrogen in our tests, none with a Hubbard U, it put 14 formation energies 0.1 eV per atom below their measured enthalpies, and made volumes 5% too small, on average. Its competing phases and elements may have used any of our builds. Put on one zero, their energies agreed within 0.13 meV per atom in nine of ten, but about one magnetic run in fifty ended in another state."}, "notes": ["The hull is built from a list of measured and predicted phases of these elements, in the same method. Most of those were relaxed by a learned potential and then loosely by DFT, which in a few left the potential's cell as it was.", "The formation energy leaves out zero-point energy, which matters with so much hydrogen, and in our tests those of compounds rich in N–H bonds lay 0.06 to 0.19 eV per atom below their measured enthalpies.", "The cohesive energy is relative to free atoms, and not to free molecules.", "An organic compound can lie far above the hull and still keep, since its bonds change only over high barriers.", "The groups are judged by their atoms' distances, and leave out bonds to metals.", "A label such as C1 counts that element's sites, in the structure's order.", "The formation energy is relative to graphite, H₂ molecules, O₂ molecules, N₂ molecules and Cl₂ molecules.", "Our list of phases has no other structure of this formula, so none was compared.", "In a crystal of molecules, the gap in r²SCAN+rVV10 was typically 35 to 45% narrower than by G₀W₀ in our tests."], "structure": {"cell": {"a": 17.135, "b": 8.488, "c": 5.929, "beta": 98.25}, "sites": [["C", "2a", 0, 0, 0], ["C", "4c", 0.0376, 0.7566, 0.1745], ["C", "4c", 0.114, 0.2434, 0.5136], ["C", "4c", 0.1659, 0.327, 0.7195], ["H", "4c", 0.0299, 0.2167, 0.1346], ["H", "4c", 0.0669, 0.9838, 0.3145], ["H", "4c", 0.0749, 0.5607, 0.3477], ["H", "4c", 0.101, 0.7373, 0.4957], ["H", "4c", 0.1376, 0.9428, 0.7202], ["H", "4c", 0.1806, 0.8009, 0.8484], ["O", "4c", 0.0816, 0.3322, 0.363], ["O", "4c", 0.1103, 0.0962, 0.5217], ["O", "4c", 0.1305, 0.8342, 0.7671], ["N", "2a", 0, 0.154, 0], ["N", "2a", 0, 0.6765, 0], ["N", "4c", 0.0379, 0.9184, 0.1776], ["N", "4c", 0.0759, 0.681, 0.3498], ["Cl", "4c", 0.1061, 0.4622, 0.843], ["Cl", "4c", 0.207, 0.1889, 0.9322], ["Cl", "4c", 0.2442, 0.4286, 0.6124]], "relaxed_in": "r²SCAN+rVV10", "before_relaxation": {"source": "a measured one from the Crystallography Open Database", "space_group": "C2", "cell": {"a": 17.865, "b": 8.465, "c": 6.117, "beta": 100.22}, "sites": [["C", "2a", 0, 0, 0], ["C", "4c", 0.0361, 0.7556, 0.1719], ["C", "4c", 0.1144, 0.2405, 0.5062], ["C", "4c", 0.1674, 0.3231, 0.7056], ["H", "4c", 0.0237, 0.2026, 0.115], ["H", "4c", 0.0619, 0.9675, 0.2879], ["H", "4c", 0.074, 0.5792, 0.349], ["H", "4c", 0.0967, 0.7335, 0.4582], ["H", "4c", 0.1363, 0.9205, 0.717], ["H", "4c", 0.1733, 0.7986, 0.781], ["O", "4c", 0.0815, 0.3297, 0.361], ["O", "4c", 0.1106, 0.095, 0.5134], ["O", "4c", 0.1295, 0.8318, 0.7636], ["N", "2a", 0, 0.1538, 0], ["N", "2a", 0, 0.6744, 0], ["N", "4c", 0.0373, 0.9182, 0.1746], ["N", "4c", 0.0732, 0.6808, 0.3465], ["Cl", "4c", 0.1117, 0.453, 0.8358], ["Cl", "4c", 0.2108, 0.1854, 0.9074], ["Cl", "4c", 0.2383, 0.4322, 0.6037]]}}, "values": {"formation_energy_eV_per_atom": -0.583, "energy_above_hull_meV_per_atom": 134, "cohesive_energy_eV_per_atom": 4.25, "band_gap_eV": 4.35, "gap_is_direct": false, "least_direct_gap_eV": 4.38, "density_g_per_cm3": 1.9, "volume_Å3_per_atom": 11.53, "magnetic_order": "none", "covalent_groups_of_non_metals_per_formula_unit": {"C3H8N6": 1, "C2Cl3O2": 2, "H2O": 2}, "dimensions_of_bonding": 0, "is_polar": true, "nearest_neighbours_Å": {"H–O": 0.97, "H–N": 1.02, "C–O": 1.24, "C–N": 1.31, "C–C": 1.57, "C–Cl": 1.77}, "neighbours": {"C1 and C2": "3 N at 1.31 to 1.37 Å", "C3": "2 O at 1.24 and 1.25 Å (128° apart) and 1 C at 1.57 Å", "C4": "1 C at 1.57 Å and 3 Cl (1 at 1.77 and 2 at 1.79 Å)", "H1, H3 and H4": "1 N at 1.02 to 1.03 Å, facing 1 O at 1.80 to 1.94 Å (N–H···O 171 to 178°)", "H2": "1 N at 1.05 Å, facing 1 O at 1.65 Å (N–H···O 177°)", "H5": "1 O at 0.98 Å, facing 1 O at 1.77 Å (O–H···O 148°)", "H6": "1 O at 0.97 Å, facing 1 Cl at 2.36 Å (O–H···Cl 172°)", "O1 and O2": "1 C at 1.24 to 1.25 Å", "O3": "2 H at 0.97 and 0.98 Å (106° apart)", "N1 and N4": "2 H at 1.02 to 1.03 Å (118 to 119° apart) and 1 C at 1.31 Å", "N2": "2 C at 1.33 Å (118° apart)", "N3": "1 H at 1.05 Å and 2 C at 1.35 and 1.37 Å (C–N–C 120°)", "Cl1, Cl2 and Cl3": "1 C at 1.77 to 1.79 Å"}, "lowest_mixture_of_other_formulas": [{"formula": "NH4Cl", "space_group": "P-43m", "share_of_atoms": 0.486, "formation_energy_eV_per_atom": -0.706, "structure_is_from": "the Materials Project"}, {"formula": "CO2", "space_group": "Pa-3", "share_of_atoms": 0.243, "formation_energy_eV_per_atom": -1.384, "structure_is_from": "the Materials Project"}, {"formula": "C2Cl6", "space_group": "Pnma", "share_of_atoms": 0.108, "formation_energy_eV_per_atom": -0.301, "structure_is_from": "the Materials Project"}, {"formula": "N2", "space_group": "P4_2/mnm", "share_of_atoms": 0.081, "formation_energy_eV_per_atom": -0.047, "structure_is_from": "the Materials Project"}, {"formula": "C", "share_of_atoms": 0.081}], "energy_above_that_mixture_meV_per_atom": 134}, "measured": ["Measured at 295 K: a = 17.865 Å, b = 8.465 Å, c = 6.117 Å and β = 100.22° (Acta Crystallographica C, 2006; COD 2015414). The relaxed volume is 6.3% smaller. In the measured cell, the relaxed fractional coordinates put every atom but H within 0.18 Å of its measured place, and every H within 0.41 Å. A measured place of H is often rough, above all where it was found with X-rays, which hardly see H and put it too near the atom that it is bonded to.", "Measured: volume 12.30 Å³/atom (295 K, diffraction)."], "notes_on_the_results": {"notes": ["DFT reaches this structure both by itself and after a learned potential has taken the relaxation's first steps. No distortion of lower symmetry was looked for, except any that an order of spins or orbitals brings, so the crystal may be unstable against one.", "Its volume ends 6% smaller than in the measured structure from which it began. The calculation leaves out thermal and zero-point expansion.", "The strongest bonds, judged by their lengths, form separate C₃H₈N₆, C₂O₂Cl₃ and H₂O groups, and the shortest contact between those is H–O at 1.65 Å. Between atoms other than H it is O–O at 2.65 Å.", "No moments survive from a start with parallel spins.", "The band gap is indirect, from the zone-boundary point k = (0.5, 0.5, 0) to a point near k = (0.08, 0, 0.2). The least direct gap lies at Γ. Here k is in the reciprocal axes of the conventional cell."]}, "run_times": {"relaxation_and_ground_state": ["The learned potential PET-MAD, first guess at the structure, which DFT may not use (37 atoms): 18 s on 4 vCPUs (Intel Xeon).", "r²SCAN+rVV10 single point, 2 runs (37 atoms, 24 k-points, spin-polarised): 12 to 18 s each on 16 vCPUs (AMD EPYC).", "r²SCAN+rVV10 relaxation, 5 runs (37 atoms): from 7 s (24 k-points, 2 steps) to 35 s (24 k-points, 13 steps) on 16 vCPUs (AMD EPYC), summing to 96 s.", "r²SCAN+rVV10 single point with band energies, 3 runs (37 atoms, 24 k-points): from 10 s (bands at 10 k-points) to 20 s (bands at 80 k-points) on 16 vCPUs (AMD EPYC), summing to 45 s.", "Together these used 47 vCPU-minutes."]}}